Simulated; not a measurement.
{"formula": "Ni2MnGe", "space_group": "Fm-3m", "property": "surface energy and work function", "of": {"face": "(1 1 0)", "termination": "Ni2MnGe, with Ni2MnGe at 2.04 Å beneath it as cut"}, "method": {"name": "r²SCAN on a slab", "program": "dft", "known_error": "In our r²SCAN tests on four faces of Fe and Ni, work functions were 0.25 to 1.0 eV too low, and Fe's mean surface energy matched measurement; other magnets' are untested."}, "notes": ["The slab was started in the crystal's magnetic order, and no other was tried at the face.", "The surface stress is rough: in our test on one face of a metal, it went from 0.8 to 1.9 N/m with the mesh and the thickness.", "The moments are sizes, for each element's outermost atoms, however deep those lie. Each is within a sphere whose radius is about 0.4 of its atom's shortest bond, so a change in that bond at the face changes the value by that alone.", "The cut breaks 17.0 Mn–Ge (2.88 Å), 17.0 Ni–Ge (2.50 Å), 17.0 Ni–Mn (2.50 Å) and 17.0 Ni–Ni (2.88 Å) bonds per nm², for the two new faces together.", "The slab is bare and stoichiometric. A learned potential (PET-OMat) chose its cut and starting positions, from which r²SCAN relaxed it. A reconstruction may have been missed, and no other thickness was tried.", "The remaining notes are on the crystal's structure and ground state.", "r²SCAN can give a metal moments that are too large, or that the real one lacks, and can choose the wrong order."], "values": {"surface_energy_J_per_m2": 1.38, "work_function_eV": 4.55, "tensile_surface_stress_averaged_over_directions_N_per_m": 2.9, "outer_atoms_move_out_from_slab_middle_A": {"Ni": -0.14, "Ge": 0.06, "Mn": 0.16}, "moment_within_spheres_of_topmost_atoms_μB": {"Ni": 0.39, "Mn": 4.06}, "their_moment_within_spheres_in_the_crystal_μB": {"Ni": 0.31, "Mn": 3.68}}, "structure": {"cell": {"a": 5.767}, "sites": [["Ni", "8c", 0.25, 0.25, 0.25], ["Mn", "4a", 0, 0, 0], ["Ge", "4b", 0.5, 0.5, 0.5]], "relaxed_in": "r²SCAN", "starting_structure": "a calculated one from the Materials Project", "slab": {"atoms": 20, "thickness_A": 10.2, "surface_cell": {"a": 4.08, "b": 5.77, "gamma": 90.0}}}, "ground_state": {"method": "r²SCAN", "program": "dft", "energy_above_hull_meV_per_atom": 24, "magnetic_order": "ferromagnetic"}, "run_times": {"this_property": ["The learned potential PET-OMat, first guess at the structure, which DFT may not use (4 atoms): 9 s on 4 vCPUs (Intel Xeon).", "The learned potential PET-OMat, screening and relaxations of candidate slabs, 3 runs (at most 96 atoms): from 23 s (1 face) to 60 s (7 faces) on 16 vCPUs, summing to 1.9 min.", "r²SCAN relaxation in a fixed cell, 5 runs (spin-polarised, cell with vacuum): from 22 s (16 atoms, 81 k-points, 4 steps) to 1.7 min (32 atoms, 54 k-points, 5 steps) on 16 vCPUs (AMD EPYC), summing to 4.5 min.", "r²SCAN single point, 7 runs (spin-polarised): from 34 s (16 atoms, 196 k-points, cell with vacuum) to 1.8 min (32 atoms, 98 k-points, cell with vacuum) on 16 vCPUs (AMD EPYC), summing to 7.9 min.", "r²SCAN single point, 3 runs (4 atoms, spin-polarised): from 67 s (4,508 k-points) to 2.1 min (4,480 k-points) on 4 vCPUs (AMD EPYC), summing to 4.3 min.", "Together these used 4.1 vCPU-hours.", "These runs were for 5 cuts of its faces together."]}}